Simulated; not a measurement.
{"formula": "Ba6Au3Ge", "space_group": "P2_1/m", "property": "Bader charges", "method": {"name": "r²SCAN, with Bader's analysis of the density", "program": "our DFT code", "known_error": "In our tests on over 100 crystals, our DFT code's and VASP's mean charges of an element differed by 0.01 e in the median, and by about 0.3 e at most, in perchlorates, where our DFT code's match a calculation with all the electrons."}, "notes": ["Sites are numbered by element in the order of the structure's list, and are given only where an element's atoms differ by 0.05 e or more.", "A Bader charge is not an oxidation state: in a salt it's usually smaller, and in an alloy it also counts how the atoms share the space.", "Our own script averages the atoms' charges, and gives any maximum of the density on a bond between two like atoms of a non-metal or metalloid to those atoms.", "Electrons between the atoms, as in an electride, count as an atom's unless the density has a maximum there.", "The values leave out spin–orbit coupling."], "caution": "The crystal's structure or ground state is in some doubt; see the notes after the results.", "values": {"mean_charges_e": {"Ba": 1.1, "Au": -1.54, "Ge": -2.0}, "charges_of_unlike_sites_e": {"Ba1": 1.04, "Ba2": 1.1, "Ba3": 1.13, "Ba4": 1.12, "Ba5": 1.08, "Ba6": 1.15, "Au1": -1.53, "Au2": -1.48, "Au3": -1.61}, "mean_basin_volumes_Å3": {"Ba": 35.5, "Au": 49.3, "Ge": 50.4}}, "structure": {"cell": {"a": 13.177, "b": 4.822, "c": 13.713, "beta": 109.21}, "sites": [["Ba", "2e", 0.0259, 0.25, 0.3875], ["Ba", "2e", 0.1016, 0.25, 0.9361], ["Ba", "2e", 0.3927, 0.25, 0.5457], ["Ba", "2e", 0.5804, 0.25, 0.8934], ["Ba", "2e", 0.6878, 0.25, 0.2418], ["Ba", "2e", 0.7506, 0.25, 0.7211], ["Au", "2e", 0.0706, 0.25, 0.167], ["Au", "2e", 0.347, 0.25, 0.9262], ["Au", "2e", 0.8135, 0.25, 0.4959], ["Ge", "2e", 0.4516, 0.25, 0.3023]], "relaxed_in": "r²SCAN", "starting_structure": "a calculated one from the Alexandria database"}, "ground_state": {"method": "r²SCAN", "program": "our DFT code", "energy_above_hull_meV_per_atom": 62, "magnetic_order": "ferromagnetic", "kind_of_order_is_decided_in_this_method": false}, "notes_on_the_results": {"notes": ["The remaining notes are on the crystal's structure and ground state.", "The magnetic order is undecided, since no order with opposed spins was tried. DFT often gives a metal weak moments that the real one lacks, so this one's may not be real."]}, "run_times": {"this_property": ["Our DFT code, r²SCAN single point with Bader charges (20 atoms, 120 k-points, spin-polarised): 4.0 min on 16 vCPUs (Intel Xeon)."]}}